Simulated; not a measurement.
{"formula": "Fe3Al2Si3", "space_group": "P-1", "property": "doping limits", "method": {"name": "r²SCAN supercells of the charged native defects, at one k-point, corrected for their size, and set against HSE06's band edges", "program": "VASP 6.6.1, with our DFT code for the band edges and the permittivity, and pydefect 0.10.1 for the correction", "known_error": "Where two crystals' limits differed by 0.75 eV or more, the one with the lower value had reached the higher measured carrier density in 26 of 26 p-type pairs, mostly against three oxides, and 36 of 47 n-type ones, and in wide gaps the limits can be too hopeful by 0.7 eV or more."}, "notes": ["A limit is the Fermi level at which the first of these native defects costs nothing, and says nothing of whether a dopant dissolves or is shallow.", "The remaining notes are on the crystal's structure and ground state.", "In an intermetallic compound, boride, carbide or silicide of a transition metal, the gap in r²SCAN can be too wide as well as too narrow."], "structure": {"cell": {"a": 4.561, "b": 6.27, "c": 7.392, "alpha": 101.84, "beta": 106.79, "gamma": 100.59}, "sites": [["Fe", "2i", 0.0392, 0.2913, 0.4143], ["Fe", "2i", 0.1345, 0.3181, 0.0569], ["Fe", "2i", 0.3645, 0.028, 0.2328], ["Al", "2i", 0.0505, 0.6443, 0.272], ["Al", "2i", 0.4135, 0.6749, 0.0511], ["Si", "2i", 0.1802, 0.9771, 0.8876], ["Si", "2i", 0.2752, 0.0411, 0.5322], ["Si", "2i", 0.4582, 0.587, 0.6521]], "relaxed_in": "r²SCAN", "starting_structure": "a measured one from the Crystallography Open Database"}, "values": {"host_band_gap_eV": 1.0, "p_type_limit_above_valence_band_eV": -0.03, "n_type_limit_below_conduction_band_eV": 0.53, "growth_for_these_limits": "the best for each doping"}, "ground_state": {"method": "r²SCAN", "program": "our DFT code", "energy_above_hull_meV_per_atom": 0, "magnetic_order": "none"}, "notes_on_the_results": {"notes": ["The limits are from vacancies of Fe, Al and Si; the vacancy of a whole Si₂ group; interstitial Fe, Al and Si; the antisites Fe on Al, Fe on Si, Al on Fe, Al on Si, Si on Fe and Si on Al. Net charges are in brackets, with any spin. The elements' usual charges are no guide here, so each is taken with its electrons paired at growing charges of both signs, up to one that is too great for it, and beyond 4 only as far as its ions' full charges lead. Unpaired electrons are tried where one of those states has a level for them. A listed state needn't be the defect's stable one anywhere in the gap, and at a high charge may include carriers that the host traps beside it. High spins are tried on an added Fe atom, but seldom on those around a defect. A defect that rebuilds its bonds in a way that wasn't calculated may cost less, which would make a limit too hopeful. No group was calculated as an interstitial. The supercell has 80 atoms, and its images lie 9.9 Å apart. There, at one mean-value k-point, away from Γ, VASP relaxed 284 defect structures with PBEsol, and then, with r²SCAN, each defect's best at each charge that it held. A relaxation stops, often at its first step in the second functional, once it is predicted to gain under 4 meV more in the first or 8 meV in the second, and that gain is counted. One that runs out of steps may have up to 50 meV left. The size correction (after Kumagai and Oba) uses a static permittivity of 37 to 49 by axis, from our DFT code's perturbation theory with r²SCAN. That functional gives this crystal a direct gap of only 0.43 eV, so the permittivity is a rough one, from a coarse k-mesh that avoids the points of high symmetry.", "Aligned by the mean electrostatic potential, HSE06's valence-band top lies 0.25 eV below r²SCAN's, and its conduction-band bottom 0.35 eV above r²SCAN's, whose gap is 0.40 eV with the supercell's settings. HSE06 may make the gap of a non-magnetic compound of Fe far too wide, as it does that of pyrite, FeS₂, by over 1 eV, and the limits then too deep. The chemical potentials are bounded by the crystal's competing phases, calculated in our DFT code with r²SCAN at 0 K. Any lower form of its own formula is ignored.", "p-type limit: −0.03 eV, counted from the valence-band top into the gap, and so inside the band. Only with the Fermi level there would Si on Al (+) cost nothing. By HSE06's edges that is too near the edge to tell whether p-type doping is hindered. This is in the growth that favours p-type doping most, with chemical potentials, counted from the elements at 0 K, of −0.29 eV for Fe, −0.23 eV for Al and −0.33 eV for Si, in equilibrium with solid FeAl₂ (structure by analogy) and solid Fe₆AlSi₅ (structure by analogy). The limit depends on how stable solid FeAl₂ and solid Fe₆AlSi₅ really are, for which only a predicted structure was used.", "In that growth, with the Fermi level at the valence-band top, the formation energies, in the order in which the donors would pin it, are 0.03 eV for Si on Al (+), 2.46 eV for interstitial Si (4+), 2.04 eV for Al on Fe (3+), 2.74 eV for Si on Fe (4+), 2.22 eV for Si on Fe (3+, spin 1/2), 2.23 eV for interstitial Al (3+), 1.63 eV for Al on Fe (2+, spin 1/2), 2.61 eV for interstitial Si (3+, spin 1/2), 2.30 eV for interstitial Fe (2+, spin 1), 2.38 eV for Si on Fe (2+), 3.05 eV for Fe on Si (2+), 3.34 eV for interstitial Al (2+, spin 1/2), 1.85 eV for Al on Fe (+), 4.01 eV for interstitial Si (2+), 2.13 eV for interstitial Fe (+, spin 3/2), 2.21 eV for Fe on Al (+), 2.75 eV for Si on Fe (+, spin 1/2) and 4.77 eV for interstitial Al (+). Where a defect costs more at a greater charge, by these energies it never takes that charge with the Fermi level in the gap. Si on Al (+) has 4 Fe at 2.30 to 2.37 Å, 2 Si at 2.47 to 2.69 Å and 3 Al at 2.50 to 2.78 Å, where Al had 4 Fe at 2.38 to 2.43 Å, 2 Si at 2.45 to 2.67 Å and 3 Al at 2.51 to 2.78 Å.", "n-type limit: 0.53 eV, counted from the conduction-band bottom into the gap. With the Fermi level there, Al on Si (−) costs nothing. This is in the growth that favours n-type doping most, with chemical potentials, counted from the elements at 0 K, of −0.35 eV for Fe, −0.26 eV for Al and −0.25 eV for Si, in equilibrium with solid FeSi₂ from the Materials Project and solid Fe₆AlSi₅ (structure by analogy). The limit depends on how stable solid Fe₆AlSi₅ really is, for which only a predicted structure was used.", "In that growth, with the Fermi level at the conduction-band bottom, the formation energies, in the order in which the acceptors would pin it, are −0.53 eV for Al on Si (−), −0.94 eV for the Si vacancy (4−), −0.16 eV for Fe on Si (4−, spin 1), −0.02 eV for Fe on Si (2−, spin 2), 0.00 eV for Fe on Si (3−, spin 3/2), 0.09 eV for the Al vacancy (3−), 0.17 eV for Fe on Al (3−, spin 1), 0.28 eV for the Fe vacancy (2−), 0.33 eV for Fe on Al (2−, spin 3/2), 1.06 eV for the Si vacancy (3−, spin 1/2), 0.49 eV for Fe on Al (−, spin 2), 0.52 eV for Fe on Si (−, spin 5/2), 0.72 eV for the Fe vacancy (−, spin 1/2), 4.07 eV for the Si₂ vacancy (4−), 2.36 eV for interstitial Fe (2−), 2.45 eV for the Si vacancy (2−), 3.89 eV for the Si₂ vacancy (3−, spin 1/2), 2.79 eV for interstitial Fe (−, spin 1/2), 5.74 eV for the Si₂ vacancy (2−) and 5.69 eV for the Si₂ vacancy (−, spin 1/2). Where a defect costs more at a greater charge, by these energies it never takes that charge with the Fermi level in the gap. Al on Si (−) has 4 Fe at 2.26 to 2.63 Å, 2 Si at 2.39 Å and 1 Al at 2.74 Å, where Si had 4 Fe at 2.20 to 2.47 Å, 2 Si at 2.35 Å and 1 Al at 2.63 Å.", "The Fe vacancy (2+), the Fe vacancy (+), the Al vacancy (+), the Si vacancy (2+), the Si vacancy (+), the Si₂ vacancy (2+), the Si₂ vacancy (+), interstitial Fe (4+), interstitial Fe (3+), Fe on Al (3+), Fe on Al (2+), Fe on Si (4+), Fe on Si (+), Fe on Si (3+), Al on Si (+), Si on Al (3+), Si on Al (2+), the Al vacancy (−), the Si vacancy (−) and the Si₂ vacancy (5−) are left out, since each doesn't hold that charge here, and takes electrons from the valence band or from distant atoms. The Fe vacancy (4−), the Fe vacancy (3−), interstitial Fe (4−), interstitial Fe (3−), interstitial Al (−), interstitial Si (2−), interstitial Si (−), Fe on Al (4−), Fe on Si (5−), Al on Fe (−), Al on Si (3−), Al on Si (2−), Si on Fe (2−), Si on Fe (−) and Si on Al (−) are left out, since each doesn't hold that charge here, and gives electrons to the conduction band or to distant atoms. Whether a defect holds a charge was tested only in PBEsol or r²SCAN, so a state that is left out might be held with the Fermi level between r²SCAN's band edge and HSE06's. The p-type limit lies beyond r²SCAN's own band edge, so such a state could pin the Fermi level sooner. A hole or an electron in a wide orbital that is made of a band's own states is taken to move with that band's edge from r²SCAN to HSE06. The formation energies above include that change, which is 0.25 eV for interstitial Fe (2+, spin 1), 0.71 eV for interstitial Al (+), 0.71 eV for interstitial Si (2+), 0.50 eV for Al on Fe (3+), 0.50 eV for Si on Fe (4+), 0.50 eV for the Si vacancy (2−), 0.50 eV for the Si₂ vacancy (2−), 0.75 eV for the Si₂ vacancy (−, spin 1/2), 0.25 eV for the Si₂ vacancy (3−, spin 1/2), 0.35 eV for interstitial Fe (−, spin 1/2), 0.35 eV for Fe on Si (4−, spin 1) and 0.35 eV for Fe on Si (3−, spin 3/2)."]}, "run_times": {"this_property": ["Our DFT code, r²SCAN single point (16 atoms, 60 k-points): 6 s on 4 vCPUs (AMD EPYC).", "Our DFT code, HSE06 single point with band energies (16 atoms, 96 k-points, bands at 4 k-points): 4.7 min on 16 vCPUs (Intel Xeon).", "Our DFT code, r²SCAN single point with band energies (16 atoms, 112 k-points, bands at 4 k-points): 5 s on 16 vCPUs (AMD EPYC).", "Our DFT code, r²SCAN DFPT permittivity and Born charges with their ground state (16 atoms, 45 k-points): 81 s on 16 vCPUs (AMD EPYC).", "Our DFT code, r²SCAN DFPT Γ-point phonons with their ground state (16 atoms, 45 k-points): 42 s on 16 vCPUs (Intel Xeon).", "pydefect, finite-size charge corrections, 334 runs: 1 to 3 s each on 4 vCPUs, summing to 12 min.", "Its runs, timed or not, include those on the perfect crystal, and any on an element, but not those behind its hull of competing phases."]}}